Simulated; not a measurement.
{"formula": "TiNbCu2Ge4", "space_group": "P4mm", "property": "plasma frequency and Fermi velocity", "method": {"name": "r²SCAN", "program": "The DFT code and BoltzTraP2 26.3.1", "known_error": "In our tests on 28 metals, its plasma frequencies missed the measured ones by 13% in the median and were mostly too high, most of all in the magnets Fe and FeSn, at 1.7 and 2.6 times the measured."}, "notes": ["BoltzTraP2 interpolated the bands from 165 irreducible k-points. The sums over the Fermi surface are at 300 K, without spin–orbit coupling. The plasma frequency is Drude's, unscreened. All electrons are taken to have one mean free path λ, which isn't calculated. Correlations that make electrons heavier are left out."], "values": {"plasma_frequency_eV": 2.95, "rms_fermi_velocity_1e5_m_per_s": 5.01, "resistivity_times_mean_free_path_1e-16_ohm_m2": 29.7, "lowest_plasma_frequency_eV": 1.59, "highest_plasma_frequency_eV": 3.43, "resistivity_times_mean_free_path_along_best_axis_1e-16_ohm_m2": 22.2, "resistivity_times_mean_free_path_along_worst_axis_1e-16_ohm_m2": 89.3}, "structure": {"cell": {"a": 3.664, "c": 8.931}, "sites": [["Ti", "1a", 0, 0, 0], ["Nb", "1b", 0.5, 0.5, 0.4597], ["Cu", "2c", 0.5, 0, 0.736], ["Ge", "1a", 0, 0, 0.5525], ["Ge", "1b", 0.5, 0.5, 0.9197], ["Ge", "2c", 0.5, 0, 0.2285]], "relaxed_in": "r²SCAN", "starting_structure": "a calculated one from the Open Quantum Materials Database"}, "ground_state": {"method": "r²SCAN", "program": "dft", "energy_above_hull_meV_per_atom": 0, "magnetic_order": "none"}, "notes_on_the_results": {"notes": ["The plasma frequency is 3.43 eV in the ab plane and 1.59 along c, with a root mean square of 2.95. On their own k-mesh, these sums have 0.20 states per eV and atom at the Fermi level.", "The resistivity times λ is 22.2 × 10⁻¹⁶ Ω m² in the ab plane and 89.3 along c, with a harmonic mean of 29.7."]}, "run_times": {"this_property": ["r²SCAN single point with band energies, 2 runs (8 atoms, 384 k-points): 22 s (bands at 72 k-points) and 22 s (bands at 165 k-points) on 4 vCPUs (AMD EPYC).", "r²SCAN single point with band energies (8 atoms, 384 k-points, bands at 320 k-points): 17 s on 16 vCPUs (AMD EPYC).", "BoltzTraP2, band interpolation and Boltzmann transport, 2 runs (8 atoms, 4 bands): 4 s (72 irreducible k-points) and 4 s (165 irreducible k-points) on 4 vCPUs (AMD EPYC).", "Together these used 8.0 vCPU-minutes."]}}